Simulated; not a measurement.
{"formula": "MgPdSn", "space_group": "Pnma", "property": "Mössbauer parameters", "of": {"nucleus": "119Sn"}, "method": {"name": "r²SCAN", "program": "dft", "known_error": "In our tests its isomer shifts missed 27 measured ones by 0.12 mm/s on average, and its splittings were typically a quarter off, and too large for tin(II)."}, "notes": ["The parameters are for atoms at rest. Velocities are for the γ ray of 23.87 keV. The splitting has the sign of eQVzz, for the excited level's tabulated quadrupole moment Q of −132 mb (Stone, IAEA, INDC(NDS)-0833, 2021).", "The isomer shift is against CaSnO₃ or SnO₂, from the density at the nucleus by a straight line that is fitted to the measured shifts of 27 sites. How well it ranks similar crystals hasn't been tested.", "Spin–orbit coupling is left out, which can move the gradients at and beside Sn. In our tests it moved some heavy elements' by next to nothing, and Bi's in Bi₂Se₃ by over half."], "values": {"sites": {"Sn": {"isomer_shift_mm_per_s": 1.85, "quadrupole_splitting_mm_per_s": -1.11, "Vzz_1e21_V_per_m2": 13.2, "asymmetry": 0.28, "Vzz_axis": "at 84° to its shortest bond (to Pd)"}}}, "structure": {"cell": {"a": 6.998, "b": 4.651, "c": 7.434}, "sites": [["Mg", "4c", 0.0248, 0.25, 0.2086], ["Pd", "4c", 0.347, 0.25, 0.958], ["Sn", "4c", 0.2247, 0.25, 0.616]], "relaxed_in": "r²SCAN", "starting_structure": "a calculated one from the Alexandria database"}, "ground_state": {"method": "r²SCAN", "program": "dft", "energy_above_hull_meV_per_atom": 88, "magnetic_order": "none"}, "notes_on_the_results": {"notes": ["By Löwdin's projections, Sn's valence shell holds 1.59 s and 3.39 p electrons, of which the p orbital along the axis of Vzz holds 1.07 electrons, and the two across it 1.16 each on average. These counts move charge from anions to cations, so they compare only between sites with like neighbours, and to about 0.03 electron. In our tests an imbalance of under 0.2 electron followed the gradient poorly. In a few test crystals an s electron was worth about +3.6 mm/s of shift, and a p electron −0.4.", "The remaining notes are on the crystal's structure and ground state.", "The crystal lies 88 meV per atom above another structure of this formula, one from OQMD in space group F-43m."]}, "run_times": {"this_property": ["r²SCAN single point with electric field gradients, 2 runs (12 atoms): 18 s (840 k-points) and 20 s (400 k-points) on 16 vCPUs (Intel Xeon).", "r²SCAN single point (12 atoms, 400 k-points): 12 s on 16 vCPUs (Intel Xeon).", "Together these used 13 vCPU-minutes."]}}